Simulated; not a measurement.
{"material": "amorphous SiO₂/largely crystalline HfO₂ with an oxide layer of 75% Sn and 25% Lu", "family": "dipole layers between amorphous silica and largely crystalline hafnia", "design": {"dopant": "Lu", "codopant": "Sn", "share": 75}, "added_cations_1e14_per_cm2": {"Lu": 1.81, "Sn": 5.44}, "method": "Learned potentials made this structure. NEP89 quenched the two films, and PET-MAD relaxed them, and then, with every mass set to 25 u, melted the middle of the stack at 5000 K, held it at 3200 K for 4.5 ps, cooled it to 1400 K in 9 ps and then to 100 K, and relaxed it. r²SCAN at 500 eV (PAW, Γ point, dipole correction) then relaxed it for up to 12 steps, towards 0.12 eV/Å. Atoms tagged 0 stayed where the potentials put them, and those tagged 2 moved as one body. The undoped stacks' and crystalline oxides' values were calculated beforehand in the DFT code, with the same PAW files. A threshold shift is the vacuum step of a blank, which is the same stack with a layer of HfO₂, less this stack's.", "check_against_measurements": "This method missed its check: for six elements, differences between mean shifts were 0.32 V off, where 0.25 was allowed and predicting no change gives 0.44. That supports a large change's direction, and not its size. The other quantities are unchecked. No measured shift was compared for Lu. No measured shift was compared for Sn.", "limits": "There is no silicon channel, gate metal or fixed charge, and the layer was put at the interface by hand. The potentials have no explicit long-range electrostatics. PET-MAD's energies favour large dipoles more than r²SCAN's do, so it probably exaggerates differences between layers. The slab's free faces can set its gap. The melt's height is fixed by an assumed volume for each oxide, which the added thickness mostly repeats.", "note": "This is one small glass. Its step scatters from glass to glass by 0.6 to 1.2 V, depending on the layer, so only the mean of many is a prediction. A state's shares are as the DFT code divides it among the atoms, and another division would give other shares.", "zero_of_the_shifts": "The blank only adds HfO₂ to HfO₂, which should shift nothing, yet its vacuum step lies 0.26 ± 0.05 V from that of the stack with no layer, for an unknown cause. So the zero of these shifts is unsure by about that much, and those from the blank were mostly more negative than the measured ones. This layer's mean shift is negative from the blank and positive from the stack with no layer, so the calculation doesn't show which way it moves a threshold.", "threshold_shift_of_all_cells_V": {"mean": -0.09, "standard_error": 0.071, "cells": 122, "mean_from_the_stack_with_no_layer": 0.162}, "r2SCAN": {"vacuum_step_hafnia_less_silica_eV": 0.018, "slab_gap_eV": 1.735, "highest_filled_state_shares": {"Si": 0.0, "O": 0.96, "Hf": 0.04, "Lu": 0.0, "Sn": 0.0}, "lowest_empty_state_shares": {"Si": 0.02, "O": 0.57, "Hf": 0.04, "Lu": 0.01, "Sn": 0.36}, "threshold_shift_V": -1.813, "largest_force_left_eV_per_angstrom": 0.067, "dopants": {"Lu": {"effective_coordination_number": 5.72, "oxygen_bond_angstrom": 2.24, "share_of_its_oxygens_on_Si": 0.25, "share_of_its_oxygens_on_Hf": 0.58}, "Sn": {"effective_coordination_number": 4.61, "oxygen_bond_angstrom": 2.012, "share_of_its_oxygens_on_Si": 0.21, "share_of_its_oxygens_on_Hf": 0.71}}, "Si_O_Si_bridges": 45, "oxygens_on_one_Si": 6, "O_O_bonds": 0}, "structure_from_the_learned_potentials": {"cell_angstrom": [10.5, 10.5, 29.0], "elements": "Si O O Si O O Si O O O O O O O O O O O Si Si O Si O O O O Si Si O O Si O O Si Si O Si O Si Si O O O O Si Si O O O O O O O Si Si O O O Si Si Si O O Si O O O Si O O O Si O O O O Hf O O O O Hf O O O O Hf O O O O O O Hf O Hf O O Hf O O O O Hf Hf Hf Hf Hf O Hf Hf Hf Hf O Hf Hf Hf O Hf O O O O Hf O Hf O O O O O O O O O O Hf O O Hf O Hf O O O Lu Sn Sn O O O Sn Sn O Lu O Sn O Sn O O O O O O O O", "tags": "00100110100011011001000010011011101100100111100001101101110010010111010111121121111211222212122221221222112121112122112211122111221212221122211211111111111111111111111", "positions_angstrom": [[9.808, 4.388, 5.986], [6.827, 3.411, 7.779], [9.317, 5.533, 14.675], [0.954, 9.727, 6.433], [6.502, 7.398, 5.437], [4.828, 6.702, 9.909], [2.982, 4.495, 9.125], [2.878, 5.903, 8.342], [8.667, 7.533, 9.792], [0.759, 0.532, 5.447], [5.803, 4.938, 5.989], [9.678, 7.114, 7.441], [5.672, 4.226, 14.755], [4.272, 9.297, 13.964], [9.866, 4.404, 7.6], [3.026, 8.357, 9.181], [9.392, 1.677, 11.932], [4.779, 7.23, 7.274], [6.358, 0.833, 6.421], [8.773, 0.346, 11.213], [8.28, 4.0, 5.591], [10.03, 7.358, 5.878], [0.396, 3.266, 5.493], [7.738, 0.859, 7.32], [6.492, 4.413, 10.133], [0.888, 8.255, 5.752], [6.811, 3.658, 6.183], [9.962, 6.982, 10.678], [6.397, 2.946, 12.268], [4.859, 0.7, 7.137], [0.045, 4.307, 9.047], [8.13, 5.436, 17.774], [7.866, 5.043, 12.447], [3.263, 0.778, 7.571], [5.83, 3.373, 9.056], [3.201, 4.806, 10.719], [3.914, 7.117, 8.617], [10.159, 9.804, 7.455], [6.001, 1.51, 11.427], [6.037, 6.415, 6.632], [4.265, 3.652, 8.598], [0.407, 3.833, 12.559], [5.806, 1.958, 9.886], [1.578, 3.776, 8.884], [4.131, 6.049, 11.24], [0.844, 1.93, 6.298], [7.196, 6.24, 7.791], [6.655, 10.052, 5.44], [10.175, 5.834, 5.311], [1.46, 1.909, 11.141], [10.464, 5.688, 9.858], [2.39, 1.992, 6.861], [0.795, 7.897, 10.688], [2.125, 0.734, 10.294], [7.415, 8.677, 5.834], [9.414, 9.64, 12.108], [9.893, 3.253, 10.087], [3.237, 1.092, 9.182], [9.21, 0.554, 7.967], [8.287, 7.394, 8.209], [0.044, 2.7, 11.465], [6.299, 2.237, 5.576], [8.869, 8.301, 5.19], [1.907, 8.904, 10.217], [10.222, 1.77, 7.498], [5.276, 5.412, 12.194], [7.158, 0.402, 11.493], [6.556, 4.526, 11.747], [7.6, 8.695, 7.476], [8.988, 0.38, 9.593], [2.43, 9.941, 7.101], [8.604, 6.179, 13.381], [4.209, 10.101, 17.85], [6.106, 10.412, 20.147], [2.617, 5.647, 14.543], [6.203, 8.926, 23.799], [4.472, 5.31, 15.977], [2.612, 4.995, 19.98], [2.705, 8.928, 23.801], [9.813, 5.334, 20.218], [10.138, 9.864, 16.084], [4.216, 1.441, 17.211], [8.263, 0.141, 17.796], [4.449, 6.523, 21.796], [3.222, 5.685, 17.617], [0.591, 5.292, 17.887], [4.448, 2.525, 23.373], [9.701, 6.487, 23.758], [0.951, 9.248, 21.988], [2.701, 3.674, 23.81], [3.676, 3.441, 16.459], [6.199, 1.232, 23.744], [4.761, 7.036, 14.886], [2.702, 10.363, 22.267], [0.944, 1.277, 21.788], [6.203, 10.363, 22.271], [4.447, 1.272, 21.787], [8.187, 2.872, 19.327], [9.703, 10.367, 22.274], [9.703, 8.93, 23.805], [2.988, 2.236, 18.715], [4.452, 9.246, 21.982], [7.952, 1.276, 21.791], [4.453, 7.779, 23.377], [1.277, 1.241, 19.568], [7.677, 0.999, 19.512], [0.949, 2.525, 23.378], [8.004, 4.739, 19.626], [6.196, 3.674, 23.8], [1.027, 6.374, 19.599], [9.896, 9.379, 18.205], [6.187, 8.608, 14.552], [7.954, 7.779, 23.378], [5.635, 7.759, 19.217], [6.2, 5.114, 22.276], [2.7, 5.114, 22.283], [0.626, 1.297, 16.314], [2.674, 10.431, 20.196], [0.952, 7.781, 23.382], [9.699, 1.234, 23.748], [5.631, 5.857, 17.47], [9.708, 0.2, 19.943], [6.551, 8.563, 16.404], [9.701, 5.117, 22.284], [7.955, 6.525, 21.795], [2.144, 3.938, 17.811], [0.539, 2.58, 18.127], [1.056, 0.135, 17.961], [7.952, 3.999, 21.99], [7.956, 9.248, 21.985], [6.105, 5.128, 20.127], [2.702, 6.486, 23.754], [6.226, 1.656, 17.771], [2.697, 1.232, 23.738], [0.951, 4.0, 21.996], [6.205, 6.483, 23.748], [4.362, 6.105, 19.341], [0.65, 8.125, 18.984], [4.447, 3.996, 21.985], [7.95, 2.528, 23.377], [9.699, 3.676, 23.81], [4.32, 9.307, 19.598], [3.124, 7.628, 19.677], [0.947, 6.528, 21.8], [9.646, 6.772, 12.247], [2.686, 0.314, 13.762], [1.668, 3.971, 14.051], [7.444, 1.06, 16.209], [7.543, 7.373, 13.766], [3.262, 7.145, 12.011], [1.125, 10.195, 9.546], [9.859, 9.875, 14.08], [5.016, 2.604, 13.95], [7.789, 10.233, 14.592], [9.548, 4.433, 16.507], [8.562, 7.998, 18.614], [6.996, 7.268, 17.818], [0.575, 0.962, 14.177], [3.044, 7.623, 13.922], [5.516, 1.246, 15.322], [4.779, 1.149, 12.422], [9.024, 2.283, 16.043], [1.002, 3.467, 15.831], [3.049, 2.642, 13.576], [2.627, 9.994, 11.332], [1.487, 8.904, 13.958], [2.619, 0.981, 15.861]]}, "structure_after_r2SCAN": {"cell_angstrom": [10.5, 10.5, 29.0], "elements": "Si O O Si O O Si O O O O O O O O O O O Si Si O Si O O O O Si Si O O Si O O Si Si O Si O Si Si O O O O Si Si O O O O O O O Si Si O O O Si Si Si O O Si O O O Si O O O Si O O O O Hf O O O O Hf O O O O Hf O O O O O O Hf O Hf O O Hf O O O O Hf Hf Hf Hf Hf O Hf Hf Hf Hf O Hf Hf Hf O Hf O O O O Hf O Hf O O O O O O O O O O Hf O O Hf O Hf O O O Lu Sn Sn O O O Sn Sn O Lu O Sn O Sn O O O O O O O O", "tags": "00100110100011011001000010011011101100100111100001101101110010010111010111121121111211222212122221221222112121112122112211122111221212221122211211111111111111111111111", "positions_angstrom": [[9.808, 4.388, 5.986], [6.827, 3.411, 7.779], [9.376, 5.406, 14.538], [0.954, 9.727, 6.433], [6.502, 7.398, 5.437], [4.857, 6.668, 9.866], [2.976, 4.486, 9.117], [2.878, 5.903, 8.342], [8.664, 7.521, 9.783], [0.759, 0.532, 5.447], [5.803, 4.938, 5.989], [9.678, 7.114, 7.441], [5.795, 4.108, 14.551], [4.262, 9.2, 13.829], [9.866, 4.404, 7.6], [3.048, 8.368, 9.146], [9.279, 1.618, 11.879], [4.779, 7.23, 7.274], [6.358, 0.833, 6.421], [8.691, 0.284, 11.15], [8.28, 4.0, 5.591], [10.03, 7.358, 5.878], [0.396, 3.266, 5.493], [7.738, 0.859, 7.32], [6.483, 4.359, 10.115], [0.888, 8.255, 5.752], [6.811, 3.658, 6.183], [9.959, 6.95, 10.65], [6.343, 2.844, 12.199], [4.859, 0.7, 7.137], [0.026, 4.262, 9.045], [8.151, 5.279, 17.511], [7.922, 4.916, 12.33], [3.263, 0.778, 7.571], [5.821, 3.34, 9.043], [3.214, 4.779, 10.705], [3.914, 7.117, 8.617], [10.159, 9.804, 7.455], [5.938, 1.43, 11.351], [6.037, 6.415, 6.632], [4.265, 3.652, 8.598], [0.325, 3.794, 12.425], [5.79, 1.898, 9.807], [1.57, 3.764, 8.883], [4.171, 6.014, 11.201], [0.844, 1.93, 6.298], [7.196, 6.24, 7.791], [6.655, 10.052, 5.44], [10.175, 5.834, 5.311], [1.36, 1.834, 11.075], [10.418, 5.626, 9.866], [2.39, 1.992, 6.861], [0.821, 7.817, 10.616], [2.07, 0.693, 10.236], [7.415, 8.677, 5.834], [9.394, 9.534, 11.905], [9.833, 3.167, 10.001], [3.21, 1.086, 9.172], [9.21, 0.554, 7.967], [8.287, 7.394, 8.209], [-0.058, 2.618, 11.399], [6.299, 2.237, 5.576], [8.869, 8.301, 5.19], [1.901, 8.86, 10.17], [10.222, 1.77, 7.498], [5.305, 5.372, 12.156], [7.083, 0.302, 11.406], [6.551, 4.427, 11.73], [7.6, 8.695, 7.476], [8.956, 0.36, 9.553], [2.43, 9.941, 7.101], [8.618, 6.055, 13.286], [4.207, 9.816, 17.468], [6.058, 10.134, 19.747], [2.631, 5.558, 14.329], [6.15, 8.589, 23.403], [4.536, 5.189, 15.724], [2.573, 4.685, 19.583], [2.651, 8.591, 23.405], [9.791, 5.033, 19.828], [10.159, 9.629, 15.784], [4.238, 1.183, 16.954], [8.275, -0.108, 17.438], [4.396, 6.186, 21.4], [3.24, 5.451, 17.29], [0.638, 5.001, 17.563], [4.394, 2.188, 22.977], [9.648, 6.15, 23.362], [0.898, 8.91, 21.591], [2.648, 3.337, 23.414], [3.79, 3.224, 16.11], [6.146, 0.895, 23.347], [4.776, 6.932, 14.698], [2.648, 10.026, 21.871], [0.89, 0.94, 21.392], [6.15, 10.026, 21.874], [4.394, 0.935, 21.391], [8.228, 2.59, 18.918], [9.649, 10.03, 21.877], [9.65, 8.593, 23.409], [3.017, 1.976, 18.398], [4.399, 8.908, 21.586], [7.898, 0.939, 21.395], [4.4, 7.442, 22.981], [1.247, 1.004, 19.251], [7.657, 0.722, 19.163], [0.896, 2.188, 22.982], [7.972, 4.437, 19.304], [6.143, 3.337, 23.404], [1.015, 6.131, 19.226], [9.905, 9.12, 17.87], [6.224, 8.52, 14.382], [7.901, 7.442, 22.982], [5.598, 7.504, 19.0], [6.146, 4.777, 21.88], [2.647, 4.777, 21.887], [0.629, 1.103, 16.025], [2.61, 10.139, 19.804], [0.899, 7.444, 22.986], [9.646, 0.898, 23.352], [5.658, 5.706, 17.215], [9.708, -0.093, 19.595], [6.628, 8.36, 16.206], [9.648, 4.78, 21.888], [7.901, 6.188, 21.399], [2.211, 3.7, 17.522], [0.569, 2.362, 17.819], [1.023, -0.084, 17.64], [7.899, 3.662, 21.594], [7.902, 8.911, 21.589], [6.052, 4.794, 19.751], [2.648, 6.149, 23.358], [6.243, 1.412, 17.492], [2.644, 0.895, 23.342], [0.897, 3.664, 21.599], [6.151, 6.146, 23.352], [4.349, 5.854, 19.057], [0.66, 7.706, 18.218], [4.394, 3.659, 21.589], [7.896, 2.191, 22.981], [9.646, 3.339, 23.414], [4.268, 9.046, 19.242], [3.046, 7.347, 19.344], [0.894, 6.191, 21.404], [9.665, 6.746, 12.216], [2.725, 0.219, 13.518], [1.658, 3.923, 13.836], [7.477, 0.88, 15.916], [7.526, 7.212, 13.639], [3.295, 7.141, 11.903], [1.101, 10.134, 9.486], [9.934, 9.65, 13.829], [4.932, 2.517, 13.904], [7.814, 10.055, 14.33], [9.572, 4.2, 16.301], [8.5, 7.895, 18.544], [7.033, 7.085, 17.654], [0.582, 0.792, 13.899], [3.047, 7.55, 13.821], [5.551, 1.04, 15.061], [4.692, 1.058, 12.291], [9.061, 2.078, 15.742], [1.032, 3.268, 15.557], [3.03, 2.616, 13.319], [2.606, 9.96, 11.256], [1.46, 8.763, 13.705], [2.636, 0.831, 15.593]]}, "run_times": ["melt and quench of 2 cells with the learned potential PET-MAD, 64 runs (167 atoms): 2,305 to 6,877 s each on 4 vCPUs (AMD EPYC, Intel Xeon).", "r²SCAN relaxation, 128 runs (167 atoms): 154 to 1,148 s each on 16 vCPUs (AMD EPYC, Intel Xeon).", "HSE06 single point, 4 runs (167 atoms): 559 to 958 s each on 16 vCPUs (AMD EPYC, Intel Xeon)."]}